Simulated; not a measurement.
{"formula": "YAuZn", "space_group": "P6_3/mmc", "property": "optical response and colour of a metal", "method": {"name": "r²SCAN", "program": "dft", "known_error": "In our tests on 21 metals, its reflectance near 633 nm missed the measured one by 4 percentage points in the median, but by 19 to 28 in copper, TiN and AuAl₂, and in an earlier test by 38 in VN."}, "notes": ["The spectrum is that of independent particles, without local fields or spin–orbit coupling. The free electrons' damping isn't calculated, but taken as 0.1 eV. The transitions between bands are smeared by 0.1 eV, and their lifetimes, which would smooth peaks and dips, are left out.", "A reflectance is a flat surface's at normal incidence, and the colour is that of its mirror reflection in daylight. They and ε are means over polarisations. The film is free-standing and has that mean ε, and the sunlight is AM1.5G. The sphere is far smaller than the wavelength, and a value for a range is a mean over photon energy. The dip is the lowest clear local minimum from 390 to 750 nm, and its place is only rough.", "r²SCAN puts the filled d bands of Au too high, so any transitions from them begin too low, in a true metal by some tenths of an eV.", "The lowest plasmon is taken as the first energy at which ε₁ rises through zero with an ε₂ under 2, or under 5 if that zero is sharp. The strongest peak of energy loss can lie far higher. Over 8 eV ε₁ often grazes zero, so the plasmon can be many eV wide, and another zero could have counted. Its energy hasn't been tested against measurement."], "caution": "The crystal's structure or ground state is in some doubt; see the notes after the results.", "values": {"unscreened_plasma_energy_of_free_electrons_eV": 5.03, "least_unscreened_plasma_energy_over_polarisations_eV": 4.85, "polarisation_of_plasmon_and_onset": "none, as they are those of the mean ε", "lowest_plasmon_eV": 12.65, "interband_onset_eV": null, "reflectance_percent": {"450 nm": 43, "550 nm": 60, "633 nm": 60, "650 nm": 60}, "permittivity_at_633_nm": {"ε1": -7.3, "ε2": 12}, "dip_in_reflectance": {"wavelength_nm": 410, "reflectance_percent": 31}, "interband_ε2": {"0.5 eV": 44, "0.75 eV": 50, "1 eV": 38, "1.25 eV": 20, "1.5 eV": 14, "2 eV": 11, "3 eV": 5.8, "5 eV": 7.1}, "plasmonic_quality_−ε1/ε2_at_633_nm": 0.62, "colour_CIELAB": {"L*": 81, "a*": -5, "b*": 15, "C*": 16}, "sunlight_absorbed_by_an_opaque_piece_percent": 35, "daylight_through_a_10_nm_film_percent": 40, "width_of_hyperbolic_range_eV": 0.0, "absorption_of_a_small_sphere_in_water_um2_per_um3": {"400 to 700 nm": 32, "700 to 1350 nm": 5.5}, "mean_interband_ε2_from_800_to_2500_nm": 33}, "structure": {"cell": {"a": 4.518, "c": 6.974}, "sites": [["Y", "2a", 0, 0, 0], ["Au", "2c", "1/3", "2/3", 0.25], ["Zn", "2d", "1/3", "2/3", 0.75]], "relaxed_in": "r²SCAN", "starting_structure": "a calculated one from the Alexandria database"}, "ground_state": {"method": "r²SCAN", "program": "dft", "energy_above_hull_meV_per_atom": 10, "magnetic_order": "none"}, "notes_on_the_results": {"notes": ["The free electrons' plasma energy is 5.03 eV (4.8 across c and 5.4 along c). The mean ε₁ first rises through zero at 2.98 eV, but with an ε₂ of 5.8 that is too damped to count as a plasmon. The lowest zero that is sharp, or has little loss, is the plasmon at 12.65 eV.", "Up to 8 eV, the mean ε₂ of the transitions between bands has local peaks of 7.1 at 3.3 eV and 11 at 5.7 eV. It is already over 1 at 0.3 eV, the lowest energy that is looked at, so no onset is given. A clear window, in which it stays under 1 just above the plasmon, is looked for only where the plasmon lies under 5 eV.", "At 633 nm, by axis, ε is −9.7 + 12i across c and −2.5 + 11i along c. Depending on the polarisation, it reflects 66% across c and 49% along c, a contrast of 16 points by the unrounded values.", "Between 0.5 and 5 eV, a small sphere of it in water absorbs with its most prominent peak at 2.70 eV, where its cross-section for each volume is 53 μm² per μm³ and ε is −2.6 + 4.2i for the polarisation that absorbs most. The sphere's plasmon needs ε₁ near −3.5 and a small ε₂.", "From 2.92 eV to 4.13 eV, ε₁ is negative for one polarisation and positive for another, and that is the widest of several such stretches. But to count as hyperbolic it has to be larger in size than ε₂ in both, and no such range is 0.05 eV wide. Within that stretch it comes nearest at 3.83 eV, where ε is 2.6 + 5.7i across c and −2.4 + 5.2i along c.", "The remaining notes are on the crystal's structure and ground state.", "The crystal lies 10 meV per atom above another structure of this formula, one built by analogy with a form of CeAuZn, in space group Pnma."]}, "run_times": {"this_property": ["r²SCAN single point with independent-particle optics (6 atoms, 700 k-points, 90 bands, k·p interpolation between the k-points): 65 s on 4 vCPUs (Intel Xeon)."]}}